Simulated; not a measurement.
{"formula": "ReMnIr6", "space_group": "P4/mmm", "property": "orbital make-up of the electronic states", "method": {"name": "r²SCAN, with Löwdin's projections of the states", "program": "our DFT code", "known_error": "In our tests on 61 crystals, our DFT code and VASP agreed within 0.05 eV on a centre and 1 point on a share nine times in ten, but another choice of orbitals often changes a share by 10 to 60% of itself, and typically moves a centre by 0.1 eV, or by 0.3 for an early metal's d and 0.7 for a metal's p."}, "notes": ["Our DFT code projects the states on free atoms' orbitals, made orthogonal by Löwdin's method, and our own script averages over energy, so counts and shares are approximate.", "A shell's centre is the mean energy of the middle 80% of its filled states, over all its element's atoms, and its marks are the means around their 10% and 90% points. Its count includes its share of the bonds, so a formally empty shell has one too.", "Energies are from the Fermi level, and states are counted down to −12 eV. A shell may have gaps between its marks, so its centre is a mean and needn't be a level. Weight in a distant band can pull a mark far out, and the centre too.", "Densities of states are of both spins, and are converged to about 5%, except beside narrow peaks and in dips. Those at the Fermi level are averaged over about 0.1 eV, so beside a steep edge they take in its tail.", "The rest of the states lies in shells that aren't named, such as most elements' outer s, or in no orbital, as between the atoms. Most metals' empty p shells aren't projected on, so their neighbours' counts and shares take in part of that weight.", "These states are calculated without spin–orbit coupling, which would split Ir 5d and Re 5d.", "The remaining notes are on the crystal's structure and ground state.", "r²SCAN can give a metal moments that are too large, or that the real one lacks, and can choose the wrong order."], "structure": {"cell": {"a": 3.836, "c": 7.696}, "sites": [["Re", "1a", 0, 0, 0], ["Mn", "1b", 0, 0, 0.5], ["Ir", "1c", 0.5, 0.5, 0], ["Ir", "1d", 0.5, 0.5, 0.5], ["Ir", "4i", 0, 0.5, 0.2452]], "relaxed_in": "r²SCAN", "starting_structure": "a calculated one from the Alexandria database"}, "values": {"filled_shells": {"Re 5d": {"electrons_per_atom": 5.8, "centre_eV": -4.09, "lower_mark_eV": -7.1, "upper_mark_eV": -0.9}, "Mn 3d": {"electrons_per_atom": 5.5, "centre_eV": -3.03, "lower_mark_eV": -5.4, "upper_mark_eV": -1.0}, "Ir 5d": {"electrons_per_atom": 7.9, "centre_eV": -3.76, "lower_mark_eV": -6.7, "upper_mark_eV": -1.0}}, "states_at_the_fermi_level_per_eV_per_atom": 0.61, "mean_states_per_eV_per_atom_in_ranges_from_the_fermi_level": {"−1.5 to 0 eV": 0.91, "−0.3 to 0 eV": 0.67, "0 to 0.3 eV": 0.58, "0 to 1.5 eV": 0.79}, "shares_at_the_fermi_level_percent": {"Ir 5d": 69, "Re 5d": 15, "Mn 3d": 8, "the rest": 8}, "states_at_the_fermi_level_per_eV_per_atom_of_its_element": {"Re 5d": 0.72, "Mn 3d": 0.37, "Ir 5d": 0.56}}, "ground_state": {"method": "r²SCAN", "program": "our DFT code", "energy_above_hull_meV_per_atom": 0, "magnetic_order": "antiferromagnetic"}, "notes_on_the_results": {"notes": ["Within 1.5 eV of the Fermi level the density of states, per eV and atom and averaged over about 0.1 eV, is highest (1.30) at −1.45 eV. Within 1.5 eV of the Fermi level it is lowest (0.58) at +0.10 eV."]}, "run_times": {"this_property": ["Our DFT code, r²SCAN single point with density of states (16 atoms, 243 k-points, 1,445-point k-mesh for the density of states, spin-polarised): 66 s on 16 vCPUs (Intel Xeon)."]}}